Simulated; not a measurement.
{"formula": "TlBiTe2", "space_group": "R-3m", "property": "relaxed structure and ground state", "method": {"name": "rVV10", "program": "VASP 6.6.1", "in_general": "The crystal is relaxed with density functional theory in VASP, a plane-wave PAW code, using rVV10, a nonlocal van der Waals functional, with spin. DFT starts from a learned potential's guess (PET-MAD or PET-OMat) where that lies near the starting structure, and from the starting structure too where the guess goes far. A few collinear magnetic orders are tried wherever a moment survives, and the relaxation keeps the starting symmetry unless such an order lowers it. All this is at 0 K, for perfectly ordered crystals, without zero-point energy, spin–orbit coupling or a Hubbard U. VASP gives the energies, forces and stresses, and our own optimiser moves the atoms and the cell, with the stress corrected for the finite cutoff.", "caveats": ["Spin–orbit coupling, which is left out, may narrow or close this gap. In our tests on 266 insulators with bismuth, pooled over methods from PBE and r²SCAN to hybrids and G₀W₀, it took 0.45 eV off the gap in the median, and up to 1.7."]}, "values": {"volume_Å3_per_atom": 36.58, "density_g_per_cm3": 7.59, "formation_energy_eV_per_atom": -0.292, "band_gap_eV": 0.3, "least_direct_gap_eV": 0.35, "magnetic_order": "none"}, "structure": {"cell": {"a": 4.617, "c": 23.778}, "sites": [["Tl", "3a", 0, 0, 0], ["Bi", "3b", 0, 0, 0.5], ["Te", "6c", 0, 0, 0.2424]], "relaxed_in": "rVV10", "starting_structure": "a calculated one from the Materials Project", "before_relaxation": {"space_group": "R-3m", "cell": {"a": 4.553, "c": 23.891}, "sites": [["Tl", "3a", 0, 0, 0], ["Bi", "3b", 0, 0, 0.5], ["Te", "6c", 0, 0, 0.2407]]}}, "measured": ["Measured at an unlisted temperature: a = 4.527 Å and c = 23.118 Å (Hockings and White, Acta Crystallographica 14, 328, 1961; COD 2310403). The relaxed volume is 7.0% larger. Only the cell is compared, since that entry's coordinates are uncertain."], "notes_on_the_results": {"notes": ["Relaxed TlBiTe₂: space group R-3m, 4 atoms in the primitive cell, 36.58 Å³ per atom, 7.59 g/cm³", "Neighbours: Tl has 6 Te at 3.43 Å [TlTe₆ octahedron, angles 85 to 95°]. Bi has 6 Te at 3.22 Å [BiTe₆ octahedron]. Te has 3 Bi at 3.22 Å and 3 Tl at 3.43 Å.", "Formation energy: −0.292 eV per atom, from hcp Tl (space group P6_3/mmc), rhombohedral Bi (space group R-3m) and trigonal Te (space group P3_121).", "Magnetism: no moments survive from a start with parallel spins.", "Band gap (rVV10): 0.30 eV, indirect, from a point near k = (0.13, 0, 1.12) to Γ. The least direct gap is 0.35 eV, at Γ. Spin–orbit coupling, which is left out, may narrow or close this gap. In our tests on 266 insulators with bismuth, pooled over methods from PBE and r²SCAN to hybrids and G₀W₀, it took 0.45 eV off the gap in the median, and up to 1.7. Here k is in the reciprocal axes of the conventional cell."]}, "run_times": {"this_calculation": ["VASP, rVV10 single point (4 atoms, 32 k-points, spin-polarised, light settings): 30 s on 16 vCPUs (AMD EPYC).", "The learned potential PET-OMat, finite-difference Hessian to precondition DFT's relaxation, 2 runs (4 atoms): 10 to 12 s each on 4 vCPUs (Intel Xeon).", "VASP, rVV10 relaxation, 2 runs (4 atoms): 75 s (64 k-points, 4 steps) and 1.8 min (196 k-points, 3 steps) on 16 vCPUs.", "VASP, rVV10 single point with band energies (4 atoms, 196 k-points, bands at 201 k-points): 97 s on 16 vCPUs (Intel Xeon).", "Together these used 84 vCPU-minutes."]}}